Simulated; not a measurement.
{"formula": "CaPb2PtO6", "space_group": "Cmmm", "property": "plasma frequency and Fermi velocity", "method": {"name": "r²SCAN", "program": "The DFT code and BoltzTraP2 26.3.1", "known_error": "In our tests on 28 metals, its plasma frequencies missed the measured ones by 13% in the median and were mostly too high, most of all in the magnets Fe and FeSn, at 1.7 and 2.6 times the measured."}, "notes": ["BoltzTraP2 interpolated the bands from 595 irreducible k-points. The sums over the Fermi surface are at 300 K, without spin–orbit coupling. The plasma frequency is Drude's, unscreened. All electrons are taken to have one mean free path λ, which isn't calculated. Correlations that make electrons heavier are left out."], "caution": "Some of these results are doubtful; see the notes after them.", "structure": {"cell": {"a": 7.567, "b": 10.689, "c": 3.487}, "sites": [["Ca", "2a", 0, 0, 0], ["Pb", "4f", 0.25, 0.25, 0.5], ["Pt", "2b", 0.5, 0, 0], ["O", "4j", 0, 0.1508, 0.5], ["O", "8p", 0.1964, 0.3761, 0]], "relaxed_in": "r²SCAN", "starting_structure": "a calculated one, made by putting other elements into a structure from the Materials Project or the Crystallography Open Database and relaxing it with the learned potential PET-OMat"}, "values": {"plasma_frequency_eV": 1.05, "rms_fermi_velocity_1e5_m_per_s": 2.04, "resistivity_times_mean_free_path_1e-16_ohm_m2": 104, "lowest_plasma_frequency_eV": 0.57, "highest_plasma_frequency_eV": 1.49, "resistivity_times_mean_free_path_along_best_axis_1e-16_ohm_m2": 50.4, "resistivity_times_mean_free_path_along_worst_axis_1e-16_ohm_m2": 348}, "ground_state": {"method": "r²SCAN", "program": "dft", "energy_above_hull_meV_per_atom": 43, "magnetic_order": "none"}, "notes_on_the_results": {"notes": ["The plasma frequency is 1.49 eV along c, 0.86 along a and 0.57 along b, with a root mean square of 1.05. On their own k-mesh, these sums have 0.14 states per eV and atom at the Fermi level.", "The resistivity times λ is 50.4 × 10⁻¹⁶ Ω m² along c, 160 along a and 348 along b, with a harmonic mean of 104.", "In this method it has few carriers, whose number rests on a slight overlap of the bands, so these figures are only rough.", "The remaining notes are on the crystal's structure and ground state.", "The ground state's bands, in r²SCAN, touch or overlap only slightly, and that functional can close a real gap."]}, "run_times": {"this_property": ["r²SCAN single point with band energies (10 atoms, 324 k-points, bands at 100 k-points): 29 s on 4 vCPUs (Intel Xeon).", "r²SCAN single point with band energies, 4 runs (10 atoms, 324 k-points): from 12 s (bands at 248 k-points) to 22 s (bands at 320 k-points) on 16 vCPUs, summing to 63 s.", "BoltzTraP2, band interpolation and Boltzmann transport, 3 runs (10 atoms, 3 bands): from 4 s (100 irreducible k-points) to 4 s (595 irreducible k-points) on 4 vCPUs (AMD EPYC), summing to 12 s.", "Together these used 20 vCPU-minutes."]}}